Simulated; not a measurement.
{"fragment": "TiBr2", "formula": "TiBr2", "face": "C49-TiSi₂(021)", "about": "Part of a network of reactions for the thermal atomic layer deposition of TiSi2 on itself. The slab was cut from the crystal at rev-vdW-DF2's lattice (a = 3.537, b = 13.585, c = 3.572 Å), and is 8.6 Å thick, with its lowest 56% of atoms held and Si outermost. In rev-vdW-DF2 it had the lowest surface energy, by only 0.1%, of 34 endings of 9 low-index faces that aren't polar, each in its smallest cell, at chemical potentials midway between those of the film's equilibria with its two neighbouring solids. In rev-vdW-DF2's tests of this slab with Cl, CO and an adatom, a finer k-mesh than the energies' moved an energy of adsorption by up to 0.010 eV (0.7%), a wider cell (where the site was the same) by 0.01 eV (0.8%), and more held layers by 0.04 eV (3.3%), where the percentages are of those energies' mean size. By rev-vdW-DF2's static energies this ending would take up more Si even at the film's Si-poor limit, so a lone fragment here binds to a face that would probably be partly covered. The solid TiSi2 of a cycle's reactions is the usual form, against which this one's static energy is -0.015 eV an atom in rev-vdW-DF2. The film is taken to be this form of the crystal, though it may grow in another, or be amorphous.", "method": "Plane-wave PAW DFT. rev-vdW-DF2 made the structures and vibrations, from starts that learned potentials proposed, and r²SCAN+rVV10, optB88-vdW and RPBE are single points on those structures. optB88-vdW is close kin to rev-vdW-DF2, so their agreement shows little, and RPBE has no dispersion, so it binds large fragments too weakly. A star marks what is adsorbed. Each fragment is alone in its cell on a clean face, where a film that grows is crowded and rough. Energies are electronic, with no zero-point energy unless they say so. The slab is Ti30Si60, with its lowest 50 atoms held, in a cell of 1.36 nm² by 25 Å, with a dipole correction. Its k-mesh is 2×2 shifted for structures and 3×3 for energies, which are extrapolated from a Gaussian smearing of 0.2 eV. Each energy had a search for lower electronic states. rev-vdW-DF2's also tested for a magnet, and the other methods have spin only where it found one. Free molecules and solids were relaxed in rev-vdW-DF2 too, in cells and meshes of their own, and each method has one cutoff for them and the slab. Atoms count as bonded within 1.22 times the sum of their covalent radii plus 0.1 Å, and hollows of different stacking aren't told apart. Wavenumbers are with the slab held still, so by the reduced mass the stretch of a bond to one of its atoms is too low, by up to about half where that atom is much the lighter.", "search": "The learned potential PET-MAD relaxed 112 starts, which were made by docking it at random sites. It then tried 64 changes to the lowest. Another learned potential relaxed 144 more starts. DFT relaxed 5 of the proposed structures.", "known_errors": ["Against 9 binding energies of H, O and small molecules on Ru, Rh and Ir, derived from measurements, the mean absolute error was 0.33 eV (29% of the mean size) in rev-vdW-DF2, 0.49 (43%) in r²SCAN+rVV10, 0.33 (29%) in optB88-vdW and 0.29 (25%) in RPBE. In rev-vdW-DF2, all of them were too strong. RPBE's error is mostly that of NH₃ and two alkanes, which it binds too weakly or not at all. In rev-vdW-DF2, 7 differences between them of over 0.2 eV (0.61 on average) were 25% off, and 100% had the right sign. So rev-vdW-DF2 missed our pass mark (0.2 eV and 25%, with differences under 50% off and 85% right in sign). Trends between faces are barely tested. No measured case had a halogen, a precursor or a large ligand, or was on Mo or a compound.", "In all 26 whole reactions that were checked against tabulated enthalpies (of metal halides, carbonyls and RuO₄), all four methods put the way from the gaseous precursor to the film too far uphill, by a mean 1.6 to 1.9 eV a molecule (47% to 57% of the mean size). Their spread doesn't show this error, and how it's shared among the steps is unknown.", "A random 75 early fragments were searched again, about three times as hard and from another seed. In rev-vdW-DF2 that found a state over 0.1 eV lower (3% of a mean formation energy) in 6 of them, by at most 0.8 eV. The larger ones among them had had about 50 to 65 starts on PET-MAD, where later ones have 112."], "first_starts_that_became_something_else_on_PET-MAD": {"TiBr* + Br*": 2}, "formation_energy_eV": {"reaction": "Ti(solid) + 2 HBr(g) → TiBr2* + H2(g)", "rev-vdW-DF2": -3.98, "r²SCAN+rVV10": -4.27, "optB88-vdW": -4.06, "RPBE": -3.22, "range": "1.05 eV, 27% of their mean size (0.29 eV without RPBE)", "signs": "agree"}, "in_rev-vdW-DF2": {"bonded": "Ti to 3 Si and 3 Ti; Br to 1 Ti", "bonds_to_the_slab_Å": {"Ti1–Si(s)": [2.49, 2.49, 2.66], "Ti1–Ti(s)": [3.06, 3.06, 3.39], "Br2–Ti(s)": [2.89]}, "own_bonds_Å": {"Ti1–Br2": 2.57, "Ti1–Br3": 2.4}, "bader_charge_e": 0.24, "bader_charges_e": {"Ti1": 1.3, "Br2": -0.52, "Br3": -0.54}, "work_function_eV": {"clean": 4.95, "with_it": 5.25}, "d_band_centre_of_the_bonded_atoms_when_clean_eV": 1.01, "moment_of_the_cell_μB": 0.22, "largest_move_of_a_slab_atom_Å": 0.25, "wavenumbers_cm-1": "18 39 79 80 94 121 185 229 324", "poses_and_their_eV_above_it_on_the_structures_mesh": [["Ti to 3 Si and 3 Ti; Br to 1 Ti", 0.0], ["Ti to 3 Si and 2 Ti; Br to 1 Ti", 0.04], ["Ti to 4 Si and 2 Ti; Br to 1 Si", 0.14]], "structure_Å": "Ti1 0.00 0.00 0.79; Br2 -1.57 -1.81 1.72; Br3 0.77 0.89 2.88; Si(s) -0.13 -0.15 -1.86; Ti(s) -1.83 -2.10 -1.14; Ti(s) -0.29 2.40 -1.08; Ti(s) 2.42 0.05 -1.08; Si(s) -2.16 0.57 -0.32; Si(s) 0.87 -2.05 -0.32"}, "run_times": ["a search for a fragment's poses with the learned potential PET-MAD (93 atoms): 292 s on 16 vCPUs (Intel Xeon).", "relaxations with a learned potential, and not DFT (93 atoms): 15 s on one shared H100.", "rev-vdW-DF2 relaxation of a slab, 6 runs (90 to 93 atoms): 52 to 628 s each on 16 vCPUs (AMD EPYC, Intel Xeon).", "rev-vdW-DF2 single point on a slab, with a search for lower electronic states, 4 runs (90 to 93 atoms): 31 to 960 s each on 16 vCPUs (AMD EPYC, Intel Xeon).", "r²SCAN+rVV10 single point on a slab, with a search for lower electronic states, 2 runs (90 to 93 atoms): 119 to 639 s each on 16 vCPUs (AMD EPYC, Intel Xeon).", "optB88-vdW single point on a slab, with a search for lower electronic states, 2 runs (90 to 93 atoms): 33 to 674 s each on 16 vCPUs (AMD EPYC, Intel Xeon).", "RPBE single point on a slab, with a search for lower electronic states, 2 runs (90 to 93 atoms): 44 to 1,700 s each on 16 vCPUs (AMD EPYC, Intel Xeon).", "rev-vdW-DF2 force constants of an adsorbate by finite differences in the DFT code (93 atoms): 771 s on 16 vCPUs (AMD EPYC)."]}